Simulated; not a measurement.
{"formula": "TiTaNi", "space_group": "Fmmm", "property": "relaxed structure and formation energy", "method": {"name": "r²SCAN", "program": "dft", "known_error": "On alloys and other crystals with few anions or none in our tests, it missed measured formation enthalpies by 0.05 eV per atom and volumes by 1.5% on average. Its competing phases and elements may have used any of our builds. Put on one zero, their energies agreed within 0.13 meV per atom in nine of ten, but about one magnetic run in fifty ended in another state."}, "notes": ["A learned potential took the relaxation's first steps, and DFT finished it. No distortion of lower symmetry was looked for, except any that an order of spins or orbitals brings, so the crystal may be unstable against one.", "The values with spin–orbit coupling rest on a further run, with no atom moved and the spins started along c. All the others leave it out.", "The hull is built from a list of measured and predicted phases of these elements, in the same method. Most of those were relaxed by a learned potential and then loosely by DFT, which in a few left the potential's cell as it was.", "In our tests the cohesive energies of 22 transition metals missed by 0.4 eV per atom on average, and a compound carries its elements' errors in proportion.", "The states at the Fermi level are averaged over about 0.1 eV.", "The formation energy is relative to ω-Ti (lower in r²SCAN than its usual form), bcc Ta and ferromagnetic fcc Ni.", "Our list of phases has no other structure of this formula, so none was compared."], "caution": "Some of these results are doubtful; see the notes after them.", "structure": {"cell": {"a": 4.864, "b": 8.408, "c": 8.821}, "sites": [["Ti", "8i", 0, 0, 0.1571], ["Ta", "8h", 0, 0.3393, 0], ["Ni", "8f", 0.25, 0.25, 0.25]], "relaxed_in": "r²SCAN", "before_relaxation": {"source": "a calculated one from the Alexandria database", "space_group": "Fmmm", "cell": {"a": 4.878, "b": 8.476, "c": 8.888}, "sites": [["Ti", "8i", 0, 0, 0.156], ["Ta", "8h", 0, 0.3395, 0], ["Ni", "8f", 0.25, 0.25, 0.25]]}}, "values": {"formation_energy_eV_per_atom": -0.263, "energy_above_hull_meV_per_atom": 7, "cohesive_energy_eV_per_atom": 6.03, "band_gap_eV": 0.0, "states_at_fermi_level_per_eV_per_atom": 1.0, "unenhanced_sommerfeld_coefficient_mJ_per_K2_per_mol_of_atoms": 2.36, "density_g_per_cm3": 10.59, "volume_Å3_per_atom": 15.03, "magnetic_order": "ferromagnetic", "kind_of_order_is_decided_in_this_method": false, "net_moment_μB_per_formula_unit": 0.14, "formation_energy_with_spin_orbit_eV_per_atom": -0.266, "band_gap_with_spin_orbit_eV": 0.0, "states_at_fermi_level_with_spin_orbit_per_eV_per_atom": 0.99, "dimensions_of_bonding": 3, "is_polar": false, "nearest_neighbours_Å": {"Ni–Ni": 2.43, "Ti–Ni": 2.56, "Ta–Ni": 2.63}, "neighbours": {"Ti": "4 Ni at 2.56 Å, 3 Ti (1 at 2.77 and 2 at 2.93 Å) and 8 Ta (4 at 3.11, 2 at 3.17 and 2 at 3.31 Å)", "Ta": "4 Ni at 2.63 Å, 3 Ta (1 at 2.70 and 2 at 2.86 Å) and 8 Ti (4 at 3.11, 2 at 3.17 and 2 at 3.31 Å)", "Ni": "2 Ni at 2.43 Å, 4 Ti at 2.56 Å and 4 Ta at 2.63 Å"}, "lowest_mixture_of_other_formulas": [{"formula": "TiNi", "space_group": "Cmcm", "share_of_atoms": 0.667, "formation_energy_eV_per_atom": -0.4, "structure_is_from": "the Materials Project"}, {"formula": "Ta", "space_group": "P-42_1m", "share_of_atoms": 0.333, "formation_energy_eV_per_atom": -0.01, "lies_below_the_elements_reference": true, "structure_is_from": "the Materials Project"}], "energy_above_that_mixture_meV_per_atom": 7}, "notes_on_the_results": {"notes": ["Its moments are too faint for the states to be ranked, so the kind of order isn't decided.", "The relaxed crystal is itself among the listed phases, one from Alexandria.", "DFT often gives a metal weak moments that the real one lacks, so this one's may not be real."]}, "run_times": {"relaxation_and_ground_state": ["The learned potential PET-OMat, first guess at the structure, which DFT may not use (6 atoms): 7 s on 4 vCPUs (Intel Xeon).", "r²SCAN single point, 12 runs: from 9 s (6 atoms, 360 k-points, light settings) to 46 s (6 atoms, 10×10×10 k-mesh, spin-polarised) on 4 vCPUs, summing to 5.3 min.", "r²SCAN single point, 2 runs (12 atoms, 180 k-points, spin-polarised, light settings): 15 to 17 s each on 16 vCPUs (AMD EPYC).", "r²SCAN relaxation, 2 runs (6 atoms, spin-polarised): 20 s (8×8×8 k-mesh, 7 steps) and 23 s (10×10×10 k-mesh, 4 steps) on 16 vCPUs (AMD EPYC).", "r²SCAN single point with band energies (6 atoms, 10×10×10 k-mesh, bands at 389 k-points, spin-polarised): 24 s on 16 vCPUs (AMD EPYC).", "r²SCAN single point with density of states (6 atoms, 6×6×6 k-mesh, 12×12×12 k-mesh for the density of states, spin-polarised): 11 s on 16 vCPUs (AMD EPYC).", "r²SCAN+SOC single point with density of states (6 atoms, 6×6×6 k-mesh, 12×12×12 k-mesh for the density of states): 36 s on 16 vCPUs (AMD EPYC).", "Together these used 61 vCPU-minutes."]}}